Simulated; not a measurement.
{"formula": "C17H14N4OS", "space_group": "P-1", "property": "effective masses", "method": {"name": "r²SCAN+rVV10 without spin–orbit coupling or phonons, as the bare bands' conductivity masses, averaged over each edge's carriers at 300 K", "program": "The DFT code and BoltzTraP2 26.3.1"}, "notes": ["A carrier's mass is the harmonic mean over directions.", "The distance to the next band is the least at one k-point, among the states within 0.1 eV of the edge.", "Coordinates of k are in the reciprocal axes of the conventional cell.", "The remaining notes are on the crystal's structure and ground state.", "In a crystal of molecules, the gap in r²SCAN+rVV10 was typically 35 to 45% narrower than by G₀W₀ in our tests."], "caution": "Some of these results are doubtful; see the notes after them.", "values": {"electron_mass_mₑ": 3.8, "electron_masses_by_direction_mₑ": {"at 20° from the normal to the ab plane": 2.0, "at 18° from [110]": 3.7, "at 17° from [1−11]": 45}, "electron_density_of_states_mass_mₑ": 4.7, "effective_density_of_conduction_states_at_300_K_per_cm3": 2.6e+20, "conduction_bottom_at": "zone-boundary point k = (0.5, 0, −0.5)", "distance_to_the_next_conduction_band_eV": 0.04, "hole_mass_mₑ": 3.3, "hole_masses_by_direction_mₑ": {"at 3° from [111]": 1.5, "at 15° from [1−11]": 4.3, "at 15° from [10−1]": 41}, "hole_density_of_states_mass_mₑ": 5.6, "effective_density_of_valence_states_at_300_K_per_cm3": 3.3e+20, "valence_top_at": "near k = (−0.34, 0.5, 0.27)", "distance_to_the_next_valence_band_eV": 0.1}, "structure": {"cell": {"a": 7.657, "b": 9.632, "c": 9.916, "alpha": 98.77, "beta": 97.02, "gamma": 98.61}, "sites": [["C", "2i", 0.0063, 0.4245, 0.3421], ["C", "2i", 0.0108, 0.7794, 0.5666], ["C", "2i", 0.0235, 0.7488, 0.1246], ["C", "2i", 0.0314, 0.7464, 0.9848], ["C", "2i", 0.1185, 0.8619, 0.2219], ["C", "2i", 0.1347, 0.8589, 0.9426], ["C", "2i", 0.175, 0.5741, 0.6586], ["C", "2i", 0.1923, 0.7869, 0.5625], ["C", "2i", 0.2248, 0.9749, 0.1808], ["C", "2i", 0.2307, 0.9724, 0.0397], ["C", "2i", 0.2774, 0.6821, 0.6096], ["C", "2i", 0.3275, 0.0936, 0.281], ["C", "2i", 0.4127, 0.6011, 0.1849], ["C", "2i", 0.4254, 0.2248, 0.2417], ["C", "2i", 0.473, 0.2601, 0.6138], ["C", "2i", 0.4738, 0.2791, 0.8673], ["C", "2i", 0.4763, 0.6908, 0.6185], ["H", "2i", 0.0452, 0.3423, 0.0896], ["H", "2i", 0.0582, 0.1389, 0.4685], ["H", "2i", 0.0578, 0.3387, 0.843], ["H", "2i", 0.091, 0.5084, 0.3068], ["H", "2i", 0.1105, 0.8641, 0.3302], ["H", "2i", 0.1391, 0.859, 0.8338], ["H", "2i", 0.2349, 0.4889, 0.6953], ["H", "2i", 0.266, 0.8744, 0.5247], ["H", "2i", 0.3096, 0.0601, 0.0058], ["H", "2i", 0.3326, 0.2843, 0.1924], ["H", "2i", 0.3798, 0.3238, 0.9286], ["H", "2i", 0.4379, 0.7716, 0.0682], ["H", "2i", 0.481, 0.8012, 0.8293], ["H", "2i", 0.4871, 0.4146, 0.4018], ["O", "2i", 0.3237, 0.4991, 0.1046], ["N", "2i", 0.0889, 0.3234, 0.3863], ["N", "2i", 0.3421, 0.0953, 0.4126], ["N", "2i", 0.4213, 0.6205, 0.3253], ["N", "2i", 0.4482, 0.2213, 0.4774], ["S", "2i", 0.3612, 0.1535, 0.7167]], "relaxed_in": "r²SCAN+rVV10", "starting_structure": "a measured one from the Crystallography Open Database"}, "ground_state": {"method": "r²SCAN+rVV10", "program": "dft", "energy_above_hull_meV_per_atom": 239, "magnetic_order": "none"}, "notes_on_the_results": {"notes": ["HSE06 puts the valence top at zone-boundary point k = (0, 0.5, 0), so the holes' masses may differ from these.", "The remaining notes are on the crystal's structure and ground state.", "Its volume ends 7% smaller than in the measured structure from which it began. The calculation leaves out thermal and zero-point expansion."], "on_the_method": {"known_error": "We have no test on crystals of molecules or on bands as narrow as its electrons' and holes', whose masses depend strongly on the functional, and whose real carriers often hop as small polarons."}}, "run_times": {"this_property": ["r²SCAN+rVV10 single point with band energies, 6 runs (74 atoms, 18 k-points): from 11 s (bands at 1 k-point) to 2.7 min (bands at 320 k-points) on 16 vCPUs, summing to 7.2 min.", "BoltzTraP2, band interpolation and Boltzmann transport (74 atoms, 4 bands, 566 irreducible k-points): 6 s on 4 vCPUs (AMD EPYC).", "Together these used 1.9 vCPU-hours."]}}